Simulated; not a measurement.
{"formula": "Mg48Si34O85(OH)62", "space_group": "Pm", "property": "formation and cohesive energy", "units": {"formation energy": "eV per atom", "cohesive energy": "eV per atom"}, "notes": ["These energies are for 0 K, without zero-point motion, and without spin–orbit coupling unless their method names it.", "The starting structure is a measured one from the Crystallography Open Database, with 291 atoms in the primitive cell.", "A method without structure_from relaxed the crystal itself. Its time sums all of its runs on this crystal, with any search of magnetic orders. A method with structure_from starts from that ground state, whose runs its time leaves out, and so does one with relaxed_again_from, which then relaxes the crystal by its own method. Runs on elements and free atoms, which many crystals share, are mostly left out too. Machines differ, so like runs' times can differ severalfold. K-points are counted before symmetry."], "calculated": {"the local density approximation": [{"method": "LDA", "program": "our DFT code", "notes": ["Its PAW files were made for PBE, and in tests two programs' LDA formation energies typically differed by 0.01 eV per atom, and by 0.02 in oxides."], "values": {"formation energy": -2.575}, "vCPU_hours": 13, "longest_run": "Our DFT code, LDA single point (291 atoms, 8 k-points, spin-polarised): 12 min on 16 vCPUs (Intel Xeon)"}], "GGAs": [{"method": "BLYP", "program": "our DFT code", "values": {"formation energy": -2.341}, "vCPU_hours": 13, "longest_run": "Our DFT code, BLYP single point with band energies (291 atoms, 9 k-points, bands at 25 k-points): 13 min on 16 vCPUs (Intel Xeon)"}, {"method": "PBE", "program": "our DFT code", "values": {"formation energy": -2.258}, "vCPU_hours": 11, "longest_run": "Our DFT code, PBE single point with band energies (291 atoms, 9 k-points, bands at 26 k-points): 9.2 min on 16 vCPUs (Intel Xeon)"}, {"method": "PBEsol", "program": "our DFT code", "caution": "Some of these results are doubtful; see the notes after them.", "values": {"formation energy": -2.332}, "vCPU_hours": 12, "longest_run": "Our DFT code, PBEsol single point (291 atoms, 20 k-points): 9.2 min on 16 vCPUs (Intel Xeon)", "notes_on_the_results": {"notes": ["Its relaxation moved far from the starting structure, so its bonding may differ from the real crystal's."]}}, {"method": "revPBE", "program": "our DFT code", "values": {"formation energy": -2.126}, "vCPU_hours": 12, "longest_run": "Our DFT code, revPBE single point with band energies (291 atoms, 9 k-points, bands at 30 k-points): 9.1 min on 16 vCPUs (AMD EPYC)"}, {"method": "RPBE", "program": "our DFT code", "values": {"formation energy": -2.119}, "vCPU_hours": 13, "longest_run": "Our DFT code, RPBE single point with band energies (291 atoms, 9 k-points, bands at 30 k-points): 17 min on 16 vCPUs (Intel Xeon)"}], "GGAs with dispersion forces": [{"method": "PBE+D3", "program": "our DFT code", "caution": "Some of these results are doubtful; see the notes after them.", "values": {"formation energy": -2.313}, "vCPU_hours": 11, "longest_run": "Our DFT code, PBE+D3 single point with band energies (291 atoms, 8 k-points, bands at 25 k-points): 6.2 min on 16 vCPUs (AMD EPYC)", "notes_on_the_results": {"notes": ["Its relaxation moved far from the starting structure, so its bonding may differ from the real crystal's."]}}, {"method": "revPBE+D3", "program": "our DFT code", "values": {"formation energy": -2.233}, "vCPU_hours": 12, "longest_run": "Our DFT code, revPBE+D3 single point with band energies (291 atoms, 8 k-points, bands at 26 k-points): 11 min on 16 vCPUs (Intel Xeon)"}], "meta-GGAs": [{"method": "r²SCAN", "program": "our DFT code", "values": {"formation energy": -2.456, "cohesive energy": 5.22}, "vCPU_hours": 14, "longest_run": "Our DFT code, r²SCAN relaxation (291 atoms, 9 k-points, 8 steps): 9.8 min on 16 vCPUs (Intel Xeon)"}, {"method": "r²SCAN+D3", "program": "our DFT code", "values": {"formation energy": -2.485}, "vCPU_hours": 11, "longest_run": "Our DFT code, r²SCAN+D3 single point with band energies (291 atoms, 8 k-points, bands at 30 k-points): 8.7 min on 16 vCPUs (AMD EPYC)"}, {"method": "r²SCAN+D4", "program": "our DFT code", "values": {"formation energy": -2.488}, "vCPU_hours": 16, "longest_run": "Our DFT code, r²SCAN+D4 single point with band energies (291 atoms, 8 k-points, bands at 26 k-points): 13 min on 16 vCPUs (Intel Xeon)"}, {"method": "r²SCAN+rVV10", "program": "our DFT code", "values": {"formation energy": -2.492, "cohesive energy": 5.29}, "vCPU_hours": 18, "longest_run": "Our DFT code, r²SCAN+rVV10 single point with band energies (291 atoms, 8 k-points, bands at 26 k-points): 27 min on 16 vCPUs (Intel Xeon)"}], "hybrid functionals": [{"method": "B3LYP", "program": "our DFT code", "values": {"formation energy": -2.467}, "vCPU_hours": 25, "longest_run": "Our DFT code, B3LYP single point with band energies (291 atoms, 4 k-points, bands at 2 k-points): 11 min on 32 vCPUs (AMD EPYC)"}, {"method": "HSE06", "program": "our DFT code", "values": {"formation energy": -2.363}, "vCPU_hours": 31, "longest_run": "Our DFT code, HSE06 single point with band energies (291 atoms, 4 k-points, bands at 2 k-points): 17 min on 32 vCPUs (Intel Xeon)"}, {"method": "HSE06+D3", "program": "our DFT code", "values": {"formation energy": -2.408}, "vCPU_hours": 25, "longest_run": "Our DFT code, HSE06+D3 relaxation (291 atoms, 2 k-points, 7 steps): 12 min on 32 vCPUs (Intel Xeon)"}, {"method": "PBE0", "program": "our DFT code", "values": {"formation energy": -2.37}, "vCPU_hours": 33, "longest_run": "Our DFT code, PBE0 relaxation (291 atoms, 2 k-points, 10 steps): 21 min on 32 vCPUs (Intel Xeon)"}, {"method": "r²SCAN0", "program": "our DFT code", "values": {"formation energy": -2.507}, "vCPU_hours": 30, "longest_run": "Our DFT code, r²SCAN single point with band energies (291 atoms, 8 k-points, bands at 30 k-points): 13 min on 16 vCPUs (Intel Xeon)"}, {"method": "r²SCANh", "program": "our DFT code", "values": {"formation energy": -2.478}, "vCPU_hours": 29, "longest_run": "Our DFT code, r²SCANh relaxation (291 atoms, 2 k-points, 5 steps): 16 min on 32 vCPUs (Intel Xeon)"}]}, "without_a_value": [{"methods": ["AM05 in VASP", "BEEF-vdW in VASP", "vdW-DF2 in VASP", "rev-vdW-DF2 in VASP", "optB86b-vdW in VASP", "optB88-vdW in VASP", "vdW-DF-cx in VASP", "vdW-DF3-opt2 in VASP", "rVV10 in VASP", "r²SCAN in VASP", "SCAN in VASP", "revTPSS in VASP"], "why": "It gave no result. It was stopped before it finished."}, {"methods": ["LAK in VASP", "MS2 in VASP"], "why": "It gave no result. VASP was stopped at our time limit for one cycle."}, {"methods": ["HSEsol in our DFT code"], "why": "It gave no result. For this cell, the hybrid's levels need more than 48 GiB of memory, and no run with more gave a result here."}, {"methods": ["OFR2 in VASP"], "why": "Our set-up doesn't run it."}]}